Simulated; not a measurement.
{"formula": "Al2S3", "space_group": "I4_1/amd", "property": "Seebeck coefficient against doping and temperature", "of": {"carriers": "holes"}, "method": {"name": "Boltzmann equation at a constant relaxation time, on HSE06's bands with spin–orbit coupling, as our own script fitted them to its levels and r²SCAN's", "program": "The DFT code and BoltzTraP2 26.3.1", "known_error": "In our only tests with gaps over 1 eV in r²SCAN, on three oxides and TiCoSb, whose gaps reach 2.2 eV, it fell short of all 14 measured coefficients, typically by a third. Our checks add no k-points between the lines that a note describes, so a value can occasionally be off by several times what they show, above all where many bands cross near an edge, as in a supercell."}, "notes": ["Each mass is that of one parabolic band with as many holes and the same conductivity or Seebeck coefficient.", "While one sign of carrier conducts, the coefficient depends on how the relaxation time changes with energy, and not on its length. The second set of values has scattering in proportion to the density of states, which in doped crystals missed measurements by more, nearly always falling short, and sometimes had the wrong sign.", "The highest power factor is sought among the dopings of 10¹⁷ to 10²¹ per cm³ that give the coefficient the carriers' own sign, and leave the Fermi level within 0.5 eV of the gap.", "Doping only moves the Fermi level in the static crystal's bands, which is crude at 10²¹ per cm³. Phonon drag and polarons are left out, and whether the crystal can be so doped or so heated isn't calculated.", "The remaining notes are on the crystal's structure and ground state.", "The gap in r²SCAN is typically 20 to 30% too narrow, by our tests."], "caution": "Some of these results are doubtful; see the notes after them.", "values": {"net_doping_per_cm3": [1e+18, 1e+19, 1e+20, 1e+21], "seebeck_coefficient_microvolt_per_K": {"300 K": [631, 432, 235, 44], "600 K": [678, 479, 280, 71], "900 K": [698, 499, 300, 89]}, "seebeck_coefficient_with_scattering_by_density_of_states_microvolt_per_K": {"300 K": [627, 429, 233, 70], "600 K": [694, 495, 297, 94], "900 K": [716, 517, 318, 106]}, "seebeck_coefficient_by_axis_microvolt_per_K": {"a": {"300 K": [631, 432, 235, 44], "600 K": [678, 479, 280, 71], "900 K": [697, 498, 299, 88]}, "c": {"300 K": [null, null, null, null], "600 K": [null, null, null, null], "900 K": [null, null, null, null]}}, "conductivity_over_relaxation_time_1e18_per_ohm_m_s": {"300 K": [0.025, 0.25, 2.4, 21], "600 K": [0.022, 0.22, 2.2, 19], "900 K": [0.02, 0.2, 2.0, 17]}, "conductivity_over_relaxation_time_by_axis_1e18_per_ohm_m_s": {"a": {"300 K": [0.037, 0.37, 3.7, 31], "600 K": [0.033, 0.33, 3.3, 28], "900 K": [0.03, 0.3, 2.9, 25]}, "c": {"300 K": [null, null, null, null], "600 K": [null, null, null, null], "900 K": [null, null, null, null]}}, "fermi_level_below_the_valence_band_top_eV": {"300 K": [-0.14, -0.08, -0.01, 0.11], "600 K": [-0.31, -0.19, -0.07, 0.11], "900 K": [-0.5, -0.32, -0.14, 0.11]}, "conductivity_mass_in_electron_masses": {"300 K": [1.1, 1.1, 1.2, 1.4], "600 K": [1.3, 1.3, 1.3, 1.5], "900 K": [1.4, 1.4, 1.4, 1.7]}, "seebeck_mass_in_electron_masses": {"300 K": [2.9, 2.9, 2.8, 1.5], "600 K": [2.1, 2.1, 2.0, 1.2], "900 K": [1.6, 1.6, 1.6, 1.0]}, "highest_power_factor_over_relaxation_time_1e10_W_per_m_K2_s": {"300 K": 15, "600 K": 21, "900 K": 23}, "doping_at_that_power_factor_per_cm3": {"300 K": 2e+20, "600 K": 3e+20, "900 K": 3e+20}, "seebeck_coefficient_at_that_power_factor_microvolt_per_K": {"300 K": 173, "600 K": 185, "900 K": 190}, "gap_of_these_bands_eV": 2.59}, "structure": {"origin_choice": 2, "cell": {"a": 7.049, "c": 29.966}, "sites": [["Al", "8c", 0, 0, 0], ["Al", "8e", 0, 0.25, 0.2047], ["Al", "16h", 0, 0.0204, 0.6683], ["S", "16h", 0, 0.0072, 0.7496], ["S", "16h", 0, 0.013, 0.078], ["S", "16h", 0, 0.0192, 0.4131]], "relaxed_in": "r²SCAN", "starting_structure": "a calculated one from the Materials Project"}, "ground_state": {"method": "r²SCAN", "program": "dft", "energy_above_hull_meV_per_atom": 0, "magnetic_order": "none"}, "notes_on_the_results": {"notes": ["The bands are r²SCAN's, corrected by a fit to HSE06's own levels at 33 k-points. Near the edges the fit misses a point that is left out of it by about 1 meV, on average.", "The bands have a gap of 2.59 eV, against a gap of 2.07 eV in r²SCAN with spin–orbit coupling.", "The sums count the calculated bands' states within 1.2 eV of the band edges, with BoltzTraP2's limit on the Fermi function's argument (fd._FD_XMAX) set to 60. For the second set, our script finds the mean squared velocity at each energy in bins of 0.005 meV, on up to eight randomly shifted k-meshes.", "BoltzTraP2 interpolated the bands from 412 k-points that symmetry leaves distinct, and misses further points near the edges by about 1 meV. The crystal's lattice planes lie up to 15.0 Å apart, so each k-point near a band edge was put on a line of 16 across the zone, at right angles to those planes. As a check, the sums were repeated with lines of half as many, and with a Fourier series that is smoother from one line to the next, each time with other random shifts. That changes the given tables of Seebeck coefficients and conductivities by 4% or less, with a coefficient's size taken as at least 86 μV/K and at most 500. The values along an axis are null wherever it conducts under 2% as well as the best, since the fit's errors of a few meV can exceed the bands' own dispersion along it.", "The values without an axis are for grains of all orientations side by side. It can conduct under 5% as well along c as it does at best, so the coefficient there is of little use."]}, "run_times": {"this_property": ["r²SCAN+SOC single point with band energies, 5 runs (40 atoms, 25 k-points): from 22 s (bands at 3 k-points) to 1.8 min (bands at 57 k-points) on 16 vCPUs (AMD EPYC), summing to 6.2 min.", "Gaussian-process model of a hybrid's correction to the bands, 3 runs: 1 to 2 s each on 4 vCPUs, summing to 5 s.", "HSE06+SOC single point with band energies, 5 runs (40 atoms, 9 k-points, bands at 6 k-points, light settings): 1.8 to 2.1 min each on 32 vCPUs, summing to 9.8 min.", "r²SCAN+SOC single point with band energies, 4 runs (40 atoms, 25 k-points): from 2.7 min (bands at 64 k-points) to 4.8 min (bands at 63 k-points) on 16 vCPUs (Intel Xeon), summing to 16 min.", "BoltzTraP2, band interpolation and Boltzmann transport, 3 runs (40 atoms, 22 bands): from 9 s (215 irreducible k-points) to 15 s (412 irreducible k-points) on 4 vCPUs (Intel Xeon), summing to 34 s.", "Together these used 11 vCPU-hours."]}}